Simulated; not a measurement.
{"formula": "Fr4NpF10", "space_group": "I4/m", "property": "relaxed structure and formation energy", "method": {"name": "r²SCAN", "program": "dft", "known_error": "On compounds of Pa to Cm in our tests, with or without rVV10, it missed over 50 measured formation enthalpies by 0.07 to 0.08 eV per atom and 147 volumes by 2.2% on average."}, "notes": ["DFT took every step of the relaxation. No distortion of lower symmetry was looked for, except any that an order of spins or orbitals brings, so the crystal may be unstable against one.", "The values with spin–orbit coupling rest on a further run, with no atom moved and the spins started along c. All the others leave it out. With Pa to Cm we haven't tested the coupling's effect on the formation energy against measurement, and it can differ much between functionals and between programs.", "The hull is built from a list of measured and predicted phases of these elements, in the same method. Most of those were relaxed by a learned potential and then loosely by DFT, which in a few left the potential's cell as it was.", "A label such as F1 counts that element's sites, in the structure's order.", "The formation energy is relative to bcc Fr (a calculated form, as the solid has never been made), α-Np and F₂ molecules.", "Our list of phases has no other structure of this formula, so none was compared.", "Nearly all the compounds of Fr from which the hull is built are copies of like elements' compounds, so a missing competing phase is likelier than usual.", "A partly filled 5f shell has several states in r²SCAN, and a calculation can end in one that is up to 0.1 eV per atom above the lowest, with another gap and another ranking of the magnetic orders.", "The moments on neptunium are the spins alone, without the orbital moment, which opposes the spin and is usually as large or larger. The real moments on neptunium, and their order, may be quite different, or they may vanish.", "Francium and neptunium have no stable isotopes, so this crystal is radioactive.", "With spin–orbit coupling a gap in r²SCAN is usually too narrow, so it needn't be nearer the real one than the gap without.", "r²SCAN can choose the wrong magnetic order, or give one to a crystal that really has none."], "caution": "Some of these results are doubtful; see the notes after them.", "values": {"formation_energy_eV_per_atom": -3.075, "energy_above_hull_meV_per_atom": 0, "band_gap_eV": 0.53, "gap_is_direct": true, "least_direct_gap_eV": 0.53, "density_g_per_cm3": 5.88, "volume_Å3_per_atom": 24.84, "magnetic_order": "ferromagnetic", "kind_of_order_is_decided_in_this_method": false, "net_moment_μB_per_formula_unit": 1.0, "formation_energy_with_spin_orbit_eV_per_atom": -3.096, "band_gap_with_spin_orbit_eV": 0.36, "dimensions_of_bonding": 3, "is_polar": false, "nearest_neighbours_Å": {"Np–F": 2.12, "Fr–F": 2.85}, "neighbours": {"Fr": "8 F at 2.85 to 3.29 Å", "Np": "8 F at 2.12 Å [NpF₈ cube]", "F1": "4 Fr at 2.85 Å", "F2": "1 Np at 2.12 Å and 3 Fr (1 at 3.19, 1 at 3.27 and 1 at 3.29 Å)"}, "lowest_mixture_of_other_formulas": [{"formula": "Fr2NpF7", "space_group": "C2/c", "share_of_atoms": 0.667, "formation_energy_eV_per_atom": -3.423, "structure_is_by_analogy": true}, {"formula": "FrF2", "space_group": "I4/mmm", "share_of_atoms": 0.2, "formation_energy_eV_per_atom": -1.992, "structure_is_by_analogy": true}, {"formula": "FrF", "space_group": "Fm-3m", "share_of_atoms": 0.133, "formation_energy_eV_per_atom": -2.761, "structure_is_by_analogy": true}], "energy_above_that_mixture_meV_per_atom": -26}, "structure": {"cell": {"a": 10.389, "c": 6.904}, "sites": [["Fr", "8h", 0.1966, 0.4046, 0], ["Np", "2a", 0, 0, 0], ["F", "4d", 0, 0.5, 0.25], ["F", "16i", 0.078, 0.1471, 0.1779]], "relaxed_in": "r²SCAN", "before_relaxation": {"source": "a guess, made by putting other elements into another crystal's structure, with its cell estimated from like compounds, by learned potentials and a fit to DFT's volumes", "space_group": "I4/m", "cell": {"a": 10.624, "c": 6.884}, "sites": [["Fr", "8h", 0.1908, 0.4063, 0], ["Np", "2a", 0, 0, 0], ["F", "4d", 0, 0.5, 0.25], ["F", "16i", 0.0803, 0.1459, 0.1818]]}}, "notes_on_the_results": {"notes": ["The relaxed crystal is itself among the listed phases, one built by analogy with a form of Cs₄NpF₁₀.", "The magnetic order is undecided, since the lowest states are too close to rank with confidence.", "The band gap is direct, at a point near k = (0, 0, 0.58). Both edges of the gap belong to the majority spin. The valence bands are as high at the zone-boundary point k = (0.5, 0.5, 0), to within 0.01 eV. The conduction bands are as low at the zone-boundary point k = (0.5, 0, 0.5), to within 0.01 eV. r²SCAN puts the filled 5f levels of neptunium too high and the empty ones too low, so the real gap may be much wider than r²SCAN's, as it was by 1.5 to 2 eV in our tests of three dioxides. Here k is in the reciprocal axes of the conventional cell.", "Spin–orbit coupling changes the gap by at most a third, and on average narrows the direct gaps by under a third of the least one, so the bands are taken not to be inverted by it."]}, "run_times": {"relaxation_and_ground_state": ["r²SCAN single point, 3 runs (15 atoms): from 21 s (48 k-points, light settings) to 1.7 min (32 k-points, spin-polarised) on 4 vCPUs (Intel Xeon), summing to 2.7 min.", "r²SCAN single point, 17 runs (spin-polarised): from 34 s (30 atoms, 24 k-points, light settings) to 9.8 min (30 atoms, 96 k-points) on 16 vCPUs (Intel Xeon), summing to 54 min.", "r²SCAN relaxation, 6 runs (spin-polarised): from 94 s (15 atoms, 45 k-points, 7 steps) to 19 min (30 atoms, 96 k-points, 4 steps) on 16 vCPUs (Intel Xeon), summing to 44 min.", "r²SCAN single point with band energies, 3 runs (15 atoms, spin-polarised): from 61 s (32 k-points, bands at 14 k-points) to 4.0 min (108 k-points, bands at 114 k-points) on 16 vCPUs (Intel Xeon), summing to 6.7 min.", "r²SCAN+SOC single point with band energies, 2 runs (15 atoms, 32 k-points): 3.9 min (bands at 14 k-points) and 10 min (with a search for the band edges over many further k-points) on 16 vCPUs (Intel Xeon).", "Together these used 32 vCPU-hours."]}}